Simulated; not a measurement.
{"compound": "Co(acac)(tfac)2", "formula": "C15H15CoF6O6", "g_per_mol": 464.2, "ligands_with_charges_guessed_from_their_bond_lengths": {"acac": "CC(=O)C=C(C)[O-], bound by 2 O", "tfac": "CC(=O)C=C([O-])C(F)(F)F, bound by 2 O"}, "crystal": "The start is a measured structure (at 100 K, Sato et al., 2011, doi:10.1039/c0dt01342k; COD 7014965). As it's used here, it's in P2_12_12_1 and is made of molecules, with 4 C15H15CoF6O6 in a primitive cell.", "method": "Plane-wave PAW DFT in VASP 6.6.1, at 520 eV, without spin–orbit coupling. rev-vdW-DF2 relaxed the crystal, with its cell and in its starting symmetry unless a mode at Γ proved clearly unstable, and the free molecule. r²SCAN-D4, r²SCAN+rVV10 and, in all but the dearest crystals, PBE0-D4 are single points on those structures. The compound is taken to stay this crystal and to evaporate whole: melting, other crystal forms, the loss of a ligand and decomposition weren't calculated, so a value doesn't show that it can be sublimed. Each molecule is in a cube that keeps it over 9 Å from its images, with a dipole correction. The crystal's k-mesh is 2×2×1 for its energies, in a primitive cell of 8.1×11.9×19.3 Å, and repeats over at least 10.5 Å for its relaxation. PBE0's exact exchange is cut off at 7 Å in both phases. No larger or smaller molecule was tried in the vapour. Its vibrations weren't calculated, so it has no vapour pressure, and the crystal's stability is untested.", "known_errors": ["In a check against measurements, rev-vdW-DF2 met our marks for enthalpies and temperatures, but missed our mark for changes between like compounds. They're mostly halides, carbonyls, cyclopentadienyls and β-diketonates, with no amide or alkoxide. Some vibrations, single points and gases' shapes were redone after its first scores.", "On 69 measured crystals the enthalpy's mean error was 13% in rev-vdW-DF2, 13% in r²SCAN-D4, 19% in r²SCAN+rVV10 and 11% in PBE0-D4, with biases of +8%, +3%, +17% and +3%. Part of that is the measurements', as two of one compound differ by 13% on average, in the 39 that have several. In rev-vdW-DF2 the change between 92 like pairs was off by 14 kJ/mol (81% of its mean size), with the right sign in 40 of the 53 changes of 10 kJ/mol or more.", "On 29, the kelvins at which a measured pressure is reached were off by 8%, 12%, 8% and 12%, in that order of methods, and the pressures by a mean 1.0, 1.6, 1.0 and 1.7 powers of ten. For the 16 metal-organics, hypothetical packings included, log10 of the calculated pressure over the measured one averaged +1.2, +1.9, +0.1 and +2.4, and 9 M(acac)3's entropies of sublimation were 12 to 20% too high, which r²SCAN+rVV10's high enthalpies offset.", "Hypothetical packings were off by 24% in 25 enthalpies and 15% in 6 temperatures, in rev-vdW-DF2. The worst temperature, ZrBr4's, was off by -44%.", "A second DFT program, our DFT code, repeated 44 early crystals' static energies on the same structures. It differed by a mean 1.5% in r²SCAN+rVV10, but was always lower in rev-vdW-DF2: by 4 to 7% for compounds with carbon, and by up to 18% for halides.", "In small crystals, 680 eV (six tested) or finer grids (five) moved the static energies by 0.6% at most. Another 3 Å on the least vacuum and the mesh's least repeat (eleven) moved them by up to 0.3%, or 2% in SbI3. A larger cell for the vibrations moved six crystals' entropies by up to 1.6%, and their lowest optical modes by up to 7%, but in 39 whose first cell had forces of over 0.04 eV/Å it moved the entropy by up to 6%, and in 17 of those a low mode by 10 to 58%. ", "For a random 30 early molecules of over 35 atoms, a longer search of the gas's shapes, from another seed, gained at most 0.6 kJ/mol (0.3% of the static energy). "], "spin": {"net_unpaired_electrons": "0", "about": "No other spin of the crystal's own molecule was calculated."}, "sublimation": [{"change": "Co(acac)(tfac)2, crystal → Co(acac)(tfac)2, gas", "static_energy_kJ_per_mol": {"rev-vdW-DF2": 132.1, "r²SCAN-D4": 126.3, "r²SCAN+rVV10": 145.7, "PBE0-D4": 118.8, "range": "26.9 kJ/mol, 21% of their mean size"}, "enthalpy_at_298_K_kJ_per_mol_guessed_as_2RT_less": {"rev-vdW-DF2": 127.2, "r²SCAN-D4": 121.3, "r²SCAN+rVV10": 140.8, "PBE0-D4": 113.9, "range": "26.9 kJ/mol, 21% of their mean size"}}], "parts_of_the_first_static_energy_kJ_per_mol": {"parting_the_rigid_molecules_in_rev-vdW-DF2": 138.6, "their_relaxing_in_the_gas_in_rev-vdW-DF2": -6.5, "the_D4_term_of_r²SCAN-D4": 70.9, "the_D4_term_of_PBE0-D4": 115.8}, "in_rev-vdW-DF2": {"mean_bonds_Å": {"measured": {"Co–O": 1.883}, "relaxed_crystal": {"Co–O": 1.889}, "gas": {"Co–O": 1.883}}, "crystal": {"density_g_per_cm3": 1.669, "short_contacts_between_molecules_Å": {"O···H": 2.28, "F···H": 2.48, "C···H": 2.84}, "space_group": "P2_12_12_1", "hall_symbol": "P 2ac 2ab", "cell_Å_and_degrees": [8.06, 11.871, 19.312, 90.0, 90.0, 90.0], "fractional_sites": "Co 0.7083 0.8017 0.2337; F 0.6822 0.9771 0.0250; F 0.4196 0.9671 0.0547; F 0.5197 0.8492 0.9782; F 0.9541 0.8013 0.4393; F 0.7745 0.6906 0.4907; F 0.9602 0.6186 0.4206; O 0.6846 0.9369 0.2830; O 0.9194 0.8275 0.1954; O 0.7171 0.6553 0.1950; O 0.4894 0.7662 0.2634; O 0.6175 0.8751 0.1555; O 0.8209 0.7460 0.3124; C 0.9605 0.9993 0.2581; C 0.6272 0.7106 0.0824; C 0.5711 0.7175 0.3784; C 0.8060 0.0068 0.2908; C 0.0080 0.9139 0.2121; C 0.6779 0.6308 0.1326; C 0.4539 0.7320 0.3245; C 0.6031 0.8236 0.0974; C 0.7404 0.7253 0.3683; C 0.7694 0.1035 0.3386; C 0.1762 0.9184 0.1787; C 0.6839 0.5079 0.1146; C 0.2761 0.7039 0.3389; C 0.5550 0.9038 0.0384; C 0.8568 0.7082 0.4301; H 0.0491 0.0670 0.2673; H 0.6039 0.6812 0.0299; H 0.5250 0.6945 0.4294; H 0.7339 0.0704 0.3898; H 0.6632 0.1519 0.3184; H 0.8769 0.1596 0.3440; H 0.1649 0.8991 0.1231; H 0.2586 0.8545 0.2018; H 0.2348 0.0010 0.1857; H 0.5825 0.4652 0.1428; H 0.8019 0.4710 0.1324; H 0.6687 0.4936 0.0588; H 0.2616 0.6113 0.3384; H 0.1920 0.7400 0.3001; H 0.2408 0.7327 0.3909"}, "gas": {"Co(acac)(tfac)2": {"search": "The learned potential OrbMol-v2 relaxed 16 shaken starts, with any groups turned, and no other isomer tried. DFT relaxed the shape that it has in the crystal's start, and the potential's lowest. They ended within 0.3 kJ/mol.", "ligand_atoms_at_bonding_distance": "Co has 6 O", "dipole_D": 0.7, "structure_Å": "Co -0.004 0.000 -0.005; F 3.683 0.558 -2.658; F 3.942 2.658 -2.075; F 2.258 2.076 -3.357; F -3.709 -1.968 1.746; F -2.654 -2.754 3.504; F -3.066 -0.604 3.344; O -0.597 -1.305 -1.216; O -1.056 1.428 -0.620; O 0.579 1.153 1.376; O 1.227 -1.288 0.629; O 1.284 0.484 -1.289; O -1.447 -0.472 1.107; C -2.114 0.157 -2.346; C 2.303 2.180 0.081; C -0.310 -2.328 2.132; C -1.477 -1.071 -2.124; C -1.879 1.321 -1.602; C 1.527 2.001 1.247; C 0.942 -2.185 1.493; C 2.125 1.422 -1.069; C -1.381 -1.477 1.894; C -1.803 -2.264 -2.983; C -2.617 2.593 -1.924; C 1.780 2.861 2.456; C 2.057 -3.147 1.803; C 3.014 1.684 -2.293; C -2.707 -1.706 2.633; H -2.841 0.212 -3.154; H 3.081 2.938 0.087; H -0.437 -3.135 2.849; H -2.183 -3.078 -2.348; H -0.883 -2.627 -3.465; H -2.549 -2.024 -3.751; H -1.892 3.382 -2.176; H -3.169 2.929 -1.033; H -3.316 2.460 -2.759; H 1.765 2.240 3.363; H 0.962 3.594 2.549; H 2.733 3.399 2.385; H 2.999 -2.595 1.927; H 2.188 -3.828 0.947; H 1.849 -3.741 2.702"}}}, "run_times": ["r²SCAN single point on a molecule, to choose its spin, in VASP (43 atoms): 171 s on 16 vCPUs (AMD EPYC).", "rev-vdW-DF2 relaxation of a crystal and its cell in VASP (172 atoms): 4,996 s on 16 vCPUs (AMD EPYC).", "single points on a crystal, up to r²SCAN+rVV10, in VASP (172 atoms): 1,244 s on 16 vCPUs (AMD EPYC).", "single points on a crystal, up to PBE0, in VASP (172 atoms): 7,019 s on 32 vCPUs (AMD EPYC).", "rev-vdW-DF2 single point on a molecule in its crystal's shape, in VASP (43 atoms): 1,273 s on 16 vCPUs (AMD EPYC).", "a search of a molecule's shapes, with the learned potential OrbMol-v2 (43 atoms): 106 s on 8 vCPUs (AMD EPYC).", "rev-vdW-DF2 relaxation of a molecule in VASP, 2 runs (43 atoms): 2,624 to 2,932 s each on 16 vCPUs (AMD EPYC).", "single points on a molecule, up to r²SCAN+rVV10, in VASP (43 atoms): 807 s on 16 vCPUs (AMD EPYC).", "single points on a molecule, up to PBE0, in VASP (43 atoms): 723 s on 16 vCPUs (AMD EPYC)."]}